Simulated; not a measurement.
{"formula": "Na3ScBr6", "space_group": "P-31c", "property": "relaxed structure and formation energy", "method": {"name": "r²SCAN+rVV10", "program": "dft", "known_error": "On compounds with a large volume per atom in our tests, it missed measured formation enthalpies by 0.06 eV per atom and volumes by 1.7% on average. Its competing phases and elements may have used one too. Put on one zero, their energies agreed within 0.13 meV per atom in nine of ten, but about one magnetic run in fifty ended in another state."}, "notes": ["A learned potential took the relaxation's first steps, and DFT finished it. No distortion of lower symmetry was looked for, except any that an order of spins or orbitals brings, so the crystal may be unstable against one.", "The hull is built from a list of measured and predicted phases of these elements, in the same method. Most of those were relaxed by a learned potential and then loosely by DFT, which in a few left the potential's cell as it was.", "In our tests the cohesive energies of 22 transition metals missed by 0.4 eV per atom on average, and a compound carries its elements' errors in proportion.", "A label such as Na1 counts that element's sites, in the structure's order.", "The formation energy is relative to bcc Na, hcp Sc (ferromagnetic in r²SCAN+rVV10, unlike the real metal; the moments lower that metal by about 40 meV per Sc atom) and solid Br₂.", "The gap of a halide in r²SCAN+rVV10 is typically 25 to 35% too narrow, by our tests."], "values": {"formation_energy_eV_per_atom": -1.849, "energy_above_hull_meV_per_atom": 13, "cohesive_energy_eV_per_atom": 3.5, "band_gap_eV": 3.8, "gap_is_direct": true, "least_direct_gap_eV": 3.8, "density_g_per_cm3": 3.4, "volume_Å3_per_atom": 29.01, "magnetic_order": "none", "dimensions_of_bonding": 3, "is_polar": false, "nearest_neighbours_Å": {"Sc–Br": 2.66, "Na–Br": 2.88}, "neighbours": {"Na1": "6 Br at 2.92 Å [NaBr₆ octahedron, angles 79 to 94°]", "Na2": "6 Br (3 at 2.88 and 3 at 3.02 Å) [NaBr₆ octahedron, angles 76 to 103°]", "Sc": "6 Br at 2.66 Å [ScBr₆ octahedron]", "Br": "1 Sc at 2.66 Å and 3 Na (1 at 2.88, 1 at 2.92 and 1 at 3.02 Å)"}, "shortest_distances_of_other_pairs_Å": {"Na–Sc": 3.69}, "lowest_mixture_of_other_formulas": [{"formula": "NaBr", "space_group": "Fm-3m", "share_of_atoms": 0.6, "formation_energy_eV_per_atom": -1.8, "structure_is_from": "the Materials Project"}, {"formula": "ScBr3", "space_group": "R-3", "share_of_atoms": 0.4, "formation_energy_eV_per_atom": -1.954, "structure_is_by_analogy": true}], "energy_above_that_mixture_meV_per_atom": 13}, "measured": ["Measured at an unlisted temperature: a = 7.251 Å and c = 13.081 Å (Bohnsack and Meyer, Zeitschrift für anorganische und allgemeine Chemie 622, 173, 1996; COD 1535387). The relaxed volume is 2.6% smaller. In the measured cell, the relaxed fractional coordinates put every atom within 0.08 Å of its measured place.", "Measured: volume 29.78 Å³/atom (diffraction)."], "structure": {"cell": {"a": 7.182, "c": 12.99}, "sites": [["Na", "2a", 0, 0, 0.25], ["Na", "4f", "1/3", "2/3", 0.5343], ["Sc", "2c", "1/3", "2/3", 0.25], ["Br", "12i", 0.0426, 0.3612, 0.129]], "relaxed_in": "r²SCAN+rVV10", "before_relaxation": {"source": "a measured one from the Crystallography Open Database", "space_group": "P-31c", "cell": {"a": 7.251, "c": 13.081}, "sites": [["Na", "2a", 0, 0, 0.25], ["Na", "4f", "1/3", "2/3", 0.5402], ["Sc", "2c", "1/3", "2/3", 0.25], ["Br", "12i", 0.0474, 0.3659, 0.1302]]}}, "notes_on_the_results": {"notes": ["Through its 6 Br, Na1 shares edges with 3 Sc, and corners with 12 Na (Na–Br–Na 119 to 139°). Through its 6 Br, Na2 shares a face with 1 Sc, edges with 3 Na, and corners with 6 Na (Na–Br–Na 119 to 139°) and 3 Sc. Through its 6 Br, Sc shares faces with 2 Na, edges with 3 Na, and corners with 6 Na.", "Another structure of this formula, one built by analogy in space group P2_1/c, lies 1 meV per atom above the crystal, which counts as a tie, and its volume is about 7% smaller.", "The relaxed crystal is itself among the listed phases, one from the Materials Project, and the Materials Project or the COD lists a sample in its space group.", "No moments survive from a start with parallel spins.", "The band gap is direct, at Γ."]}, "run_times": {"relaxation_and_ground_state": ["r²SCAN+rVV10 single point, 2 runs (20 atoms): 8 s (75 k-points) and 9 s (32 k-points, spin-polarised) on 16 vCPUs (AMD EPYC).", "r²SCAN+rVV10 relaxation (20 atoms, 32 k-points, 5 steps): 10 s on 16 vCPUs (AMD EPYC).", "r²SCAN+rVV10 single point with band energies, 2 runs (20 atoms, 32 k-points): 6 s (bands at 9 k-points) and 10 s (bands at 24 k-points) on 16 vCPUs (AMD EPYC).", "Together these used 11 vCPU-minutes."]}}